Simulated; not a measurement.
{"formula": "Mg6Zn5Ga", "space_group": "Cmmm", "property": "relaxed structure and formation energy", "method": {"name": "r²SCAN", "program": "dft", "known_error": "On alloys and other crystals with few anions or none in our tests, it missed measured formation enthalpies by 0.05 eV per atom and volumes by 1.5% on average. Its competing phases and elements may have used any of our builds. Put on one zero, their energies agreed within 0.13 meV per atom in nine of ten, but about one magnetic run in fifty ended in another state."}, "notes": ["The hull is built from a list of measured and predicted phases of these elements, in the same method. Most of those were relaxed by a learned potential and then loosely by DFT, which in a few left the potential's cell as it was.", "The states at the Fermi level are averaged over about 0.1 eV.", "A label such as Mg1 counts that element's sites, in the structure's order.", "The formation energy is relative to hcp Mg, hcp Zn and α-Ga.", "Our list of phases has no other structure of this formula, so none was compared."], "structure": {"cell": {"a": 4.598, "b": 13.807, "c": 6.645}, "sites": [["Mg", "4k", 0, 0, 0.2484], ["Mg", "8n", 0, 0.3323, 0.2471], ["Zn", "2b", 0.5, 0, 0], ["Zn", "4i", 0, 0.1657, 0], ["Zn", "4j", 0, 0.1688, 0.5], ["Ga", "2c", 0.5, 0, 0.5]], "relaxed_in": "r²SCAN", "before_relaxation": {"source": "a calculated one from the Alexandria database", "space_group": "Cmmm", "cell": {"a": 4.559, "b": 13.549, "c": 7.084}, "sites": [["Mg", "4k", 0, 0, 0.2482], ["Mg", "8n", 0, 0.3328, 0.2472], ["Zn", "2b", 0.5, 0, 0], ["Zn", "4i", 0, 0.166, 0], ["Zn", "4j", 0, 0.1681, 0.5], ["Ga", "2c", 0.5, 0, 0.5]]}}, "values": {"formation_energy_eV_per_atom": -0.075, "energy_above_hull_meV_per_atom": 69, "cohesive_energy_eV_per_atom": 1.78, "band_gap_eV": 0.0, "states_at_fermi_level_per_eV_per_atom": 0.29, "unenhanced_sommerfeld_coefficient_mJ_per_K2_per_mol_of_atoms": 0.69, "density_g_per_cm3": 4.27, "volume_Å3_per_atom": 17.58, "magnetic_order": "none", "dimensions_of_bonding": 3, "is_polar": false, "nearest_neighbours_Å": {"Mg–Zn": 2.81, "Mg–Ga": 2.84}, "neighbours": {"Mg1": "6 Zn (2 at 2.82, 2 at 2.83 and 2 at 2.87 Å), 2 Ga at 2.84 Å and 6 Mg (4 at 3.26, 1 at 3.30 and 1 at 3.34 Å)", "Mg2": "7 Zn at 2.81 to 2.85 Å, 1 Ga at 2.86 Å and 6 Mg at 3.23 to 3.36 Å", "Zn1": "8 Mg (4 at 2.83 and 4 at 2.84 Å), 4 Zn at 3.24 Å and 2 Ga at 3.32 Å", "Zn2": "8 Mg (2 at 2.82 and 6 at 2.83 Å) and 6 Zn (2 at 3.24, 2 at 3.27 and 2 at 3.32 Å)", "Zn3": "8 Mg (2 at 2.81, 4 at 2.85 and 2 at 2.87 Å), 4 Zn (2 at 3.21 and 2 at 3.32 Å) and 2 Ga at 3.27 Å", "Ga": "8 Mg (4 at 2.84 and 4 at 2.86 Å) and 6 Zn (4 at 3.27 and 2 at 3.32 Å)"}, "lowest_mixture_of_other_formulas": [{"formula": "MgZn2", "space_group": "P6_3/mmc", "share_of_atoms": 0.625, "formation_energy_eV_per_atom": -0.165, "structure_is_from": "the Materials Project"}, {"formula": "Mg5Ga2", "space_group": "Ibam", "share_of_atoms": 0.292, "formation_energy_eV_per_atom": -0.142, "structure_is_from": "the Materials Project"}, {"formula": "Mg", "share_of_atoms": 0.083}], "energy_above_that_mixture_meV_per_atom": 69}, "notes_on_the_results": {"notes": ["DFT reaches this structure both by itself and after a learned potential has taken the relaxation's first steps. No distortion of lower symmetry was looked for, except any that an order of spins or orbitals brings, so the crystal may be unstable against one.", "No lower state came from starting with parallel spins."]}, "run_times": {"relaxation_and_ground_state": ["The learned potential PET-MAD, first guess at the structure, which DFT may not use (12 atoms): 11 s on 4 vCPUs (AMD EPYC).", "r²SCAN single point, 5 runs (12 atoms): from 11 s (160 k-points, light settings) to 20 s (160 k-points, spin-polarised, light settings) on 4 vCPUs (AMD EPYC), summing to 87 s.", "r²SCAN single point (12 atoms, 432 k-points): 8 s on 16 vCPUs (AMD EPYC).", "r²SCAN relaxation, 2 runs (12 atoms, 5 steps): 9 s (200 k-points) and 16 s (432 k-points) on 16 vCPUs (AMD EPYC).", "r²SCAN relaxation, 2 runs (12 atoms, 72 k-points): 13 s (2 steps) and 26 s (8 steps) on 4 vCPUs (AMD EPYC).", "r²SCAN single point with band energies (12 atoms, 192 k-points, bands at 188 k-points): 10 s on 16 vCPUs (AMD EPYC).", "Together these used 21 vCPU-minutes."]}}